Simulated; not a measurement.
{"formula": "Sr2Rh3AuSn4", "space_group": "P-4m2", "property": "optical response and colour of a metal", "method": {"name": "r²SCAN", "program": "dft", "known_error": "In our tests on 21 metals, its reflectance near 633 nm missed the measured one by 4 percentage points in the median, but by 19 to 28 in copper, TiN and AuAl₂, and in an earlier test by 38 in VN."}, "notes": ["The spectrum is that of independent particles, without local fields or spin–orbit coupling. The free electrons' damping isn't calculated, but taken as 0.1 eV. The transitions between bands are smeared by 0.1 eV, and their lifetimes, which would smooth peaks and dips, are left out.", "A reflectance is a flat surface's at normal incidence, and the colour is that of its mirror reflection in daylight. They and ε are means over polarisations. The film is free-standing and has that mean ε, and the sunlight is AM1.5G. The sphere is far smaller than the wavelength, and a value for a range is a mean over photon energy.", "The lowest plasmon is taken as the first energy at which ε₁ rises through zero with an ε₂ under 2, or under 5 if that zero is sharp. The strongest peak of energy loss can lie far higher. Over 8 eV ε₁ often grazes zero, so the plasmon can be many eV wide, and another zero could have counted. Its energy hasn't been tested against measurement."], "structure": {"cell": {"a": 4.666, "c": 10.528}, "sites": [["Sr", "2g", 0, 0.5, 0.2455], ["Rh", "1a", 0, 0, 0], ["Rh", "2g", 0, 0.5, 0.6226], ["Au", "1b", 0.5, 0.5, 0], ["Sn", "1c", 0.5, 0.5, 0.5], ["Sn", "1d", 0, 0, 0.5], ["Sn", "2g", 0, 0.5, 0.87]], "relaxed_in": "r²SCAN", "starting_structure": "a calculated one from the Alexandria database"}, "values": {"unscreened_plasma_energy_of_free_electrons_eV": 4.23, "least_unscreened_plasma_energy_over_polarisations_eV": 2.78, "polarisation_of_plasmon_and_onset": "across c", "lowest_plasmon_eV": 11.83, "interband_onset_eV": null, "reflectance_percent": {"450 nm": 47, "550 nm": 54, "633 nm": 59, "650 nm": 59}, "permittivity_at_633_nm": {"ε1": -6.3, "ε2": 12}, "interband_ε2": {"0.5 eV": 93, "0.75 eV": 51, "1 eV": 28, "1.25 eV": 20, "1.5 eV": 13, "2 eV": 11, "3 eV": 6.1, "5 eV": 6.4}, "plasmonic_quality_−ε1/ε2_at_633_nm": 0.55, "colour_CIELAB": {"L*": 79, "a*": 1, "b*": 8, "C*": 8}, "sunlight_absorbed_by_an_opaque_piece_percent": 36, "daylight_through_a_10_nm_film_percent": 40, "width_of_hyperbolic_range_eV": 0.0, "absorption_of_a_small_sphere_in_water_um2_per_um3": {"400 to 700 nm": 32, "700 to 1350 nm": 6.1}, "mean_interband_ε2_from_800_to_2500_nm": 36}, "ground_state": {"method": "r²SCAN", "program": "dft", "energy_above_hull_meV_per_atom": 61, "magnetic_order": "none"}, "notes_on_the_results": {"notes": ["The free electrons' plasma energy is 4.23 eV (4.8 across c and 2.8 along c). The plasmon is given for light polarised across c, where the crystal conducts best. That polarisation's ε₁ first rises through zero at 3.47 eV, but with an ε₂ of 5.5 that is too damped to count as a plasmon. The lowest zero that is sharp, or has little loss, is the plasmon at 11.83 eV.", "Up to 8 eV, the mean ε₂ of the transitions between bands has a local peak of 6.6 at 5.1 eV. For light polarised across c, the ε₂ of the transitions between bands is already over 1 at 0.3 eV, the lowest energy that is looked at, so no onset is given. A clear window, in which it stays under 1 just above the plasmon, is looked for only where the plasmon lies under 5 eV.", "At 633 nm, depending on the polarisation, it reflects 58% across c and 61% along c, a contrast of 3 points.", "Between 0.5 and 5 eV, a small sphere of it in water absorbs with its most prominent peak at 3.35 eV, where its cross-section for each volume is 51 μm² per μm³ and ε is −0.91 + 5.0i for the polarisation that absorbs most. The sphere's plasmon needs ε₁ near −3.5 and a small ε₂.", "From 6.38 eV to 7.21 eV, ε₁ is negative for one polarisation and positive for another, and that is the widest of several such stretches. But to count as hyperbolic it has to be larger in size than ε₂ in both, and no such range is 0.05 eV wide. Within that stretch it comes nearest at 6.74 eV, where ε is −0.90 + 6.0i across c and 0.77 + 5.1i along c."]}, "run_times": {"this_property": ["r²SCAN single point with independent-particle optics (10 atoms, 256 k-points, 128-point k-mesh for the optics, 168 bands, k·p interpolation between the k-points): 2.4 min on 4 vCPUs (AMD EPYC)."]}}